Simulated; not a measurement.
{"formula": "TeSe2", "space_group": "C2", "property": "Bader charges", "method": {"name": "r²SCAN+rVV10, with Bader's analysis of the density", "program": "our DFT code", "known_error": "In our tests on over 100 crystals, our DFT code's and VASP's mean charges of an element differed by 0.01 e in the median, and by about 0.3 e at most, in perchlorates, where our DFT code's match a calculation with all the electrons."}, "notes": ["A Bader charge is not an oxidation state: in a salt it's usually smaller, and in an alloy it also counts how the atoms share the space.", "Our own script averages the atoms' charges, and gives any maximum of the density on a bond between two like atoms of a non-metal or metalloid to those atoms.", "The values leave out spin–orbit coupling.", "The remaining notes are on the crystal's structure and ground state.", "Without spin–orbit coupling, a narrow gap in r²SCAN+rVV10 of a compound of Sb, Te, Hg or Tl can be too wide as well as too narrow."], "structure": {"cell": {"a": 7.596, "b": 4.258, "c": 5.346, "beta": 91.08}, "sites": [["Te", "2a", 0, 0, 0], ["Se", "4c", 0.1157, 0.6172, 0.6599]], "relaxed_in": "r²SCAN+rVV10", "starting_structure": "a calculated one from the Alexandria database"}, "values": {"mean_charges_e": {"Te": 0.39, "Se": -0.19}, "mean_basin_volumes_Å3": {"Te": 31.4, "Se": 27.5}}, "ground_state": {"method": "r²SCAN+rVV10", "program": "our DFT code", "energy_above_hull_meV_per_atom": 0, "magnetic_order": "none"}, "notes_on_the_results": {"notes": ["The remaining notes are on the crystal's structure and ground state.", "The crystal's relaxation began in space group P1 with 3 atoms in the primitive cell, and ended within 0.03 Å of the higher symmetry of space group C2."]}, "run_times": {"this_property": ["Our DFT code, r²SCAN+rVV10 single point with Bader charges (3 atoms, 504 k-points): 18 s on 4 vCPUs (AMD EPYC)."]}}